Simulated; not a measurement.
{"formula": "HgGaSbTe", "space_group": "R3m", "property": "phonon spectrum", "method": {"name": "harmonic phonons by finite displacements in r²SCAN+rVV10", "program": "The DFT code for the forces and phonopy 4.13 for the dynamical matrices, with our own scripts for the force constants, their interpolation and the sums", "known_error": "In our tests on crystals that r²SCAN makes metals without moments, the entropy at 298 K was typically 2% from the measured one and at worst 13% too low (13 crystals), the highest optical frequency at Γ, without any longitudinal shift, typically 4% and at worst 14% (14), and the zone's boundary wasn't tested. Those tests had phonopy's usual interpolation, and not this one, which hasn't been tested against measurement. It's least sure for the softest sound waves, which it can make too stiff or too soft, and so for the displacements, above all in layers, chains or molecules."}, "notes": ["The force constants are from frozen waves at 4 distinct wavevectors, on a superlattice that is at least 8 Å across. The softest waves were calculated again with more k-points.", "The electrons are smeared by 0.15 eV, which weakens any anomaly that comes from the Fermi surface.", "On a superlattice under 10 Å across the displacements may be off by 5% or more, since it has few of the long waves on which they rest.", "The sums over the modes are given whether or not the crystal survives to each temperature, and leave out anharmonicity, thermal expansion and the electrons' part.", "The k-points can move a metal's low modes far: in our tests a denser mesh raised one by half in one metal, and made a large imaginary one real in another.", "An instability that the Fermi surface causes between the calculated wavevectors could be missed, as could a weak one to a uniform strain.", "The Debye temperature is that of a Debye spectrum with the same mean frequency, and can lie far from the usual one, which rests on the sound waves.", "Wavevectors q are in the reciprocal axes of the conventional cell.", "The values leave out spin–orbit coupling."], "caution": "Some of these results are doubtful; see the notes after them.", "structure": {"cell": {"a": 4.422, "c": 22.21}, "sites": [["Hg", "3a", 0, 0, 0], ["Ga", "3a", 0, 0, 0.4921], ["Sb", "3a", 0, 0, 0.1227], ["Te", "3a", 0, 0, 0.611]], "relaxed_in": "r²SCAN+rVV10", "starting_structure": "a calculated one, made by putting other elements into a structure from the Materials Project or the Crystallography Open Database and relaxing it with the learned potential PET-OMat"}, "values": {"has_imaginary_modes": false, "highest_frequency_cm-1": 213, "optical_frequencies_at_gamma_cm-1": [24, 24, 111, 112, 112, 162, 201, 212, 212], "frequencies_at_zone_boundary_cm-1": {"q = (0, 1/2, 1)": [11, 28, 34, 47, 104, 124, 137, 146, 156, 191, 200, 201], "q = (1/2, 0, 1/2)": [17, 40, 53, 55, 99, 122, 124, 138, 161, 189, 199, 201], "q = (0, 0, 3/2)": [19, 19, 31, 31, 70, 92, 112, 112, 164, 211, 211, 213]}, "dispersion_cm-1": {"(ζ, 0, 0)": {"ζ = 0": [0, 0, 0, 24, 24, 111, 112, 112, 162, 201, 212, 212], "ζ = 3/8*": [17, 35, 48, 49, 98, 120, 122, 134, 160, 192, 202, 203], "ζ = 3/4*": [20, 27, 44, 54, 85, 103, 118, 127, 161, 198, 206, 209], "ζ = 9/8*": [17, 24, 33, 44, 62, 100, 114, 116, 162, 207, 210, 211], "ζ = 3/2": [11, 28, 34, 47, 104, 124, 137, 146, 156, 191, 200, 201]}, "(ζ, ζ, 0)": {"ζ = 0": [0, 0, 0, 24, 24, 111, 112, 112, 162, 201, 212, 212], "ζ = 1/6*": [20, 32, 45, 52, 86, 112, 121, 126, 160, 194, 204, 208], "ζ = 1/4*": [25, 37, 47, 76, 98, 120, 129, 134, 157, 190, 197, 204], "ζ = 1/3*": [27, 36, 44, 88, 100, 123, 134, 141, 152, 186, 194, 204], "ζ = 1/2": [11, 28, 34, 47, 104, 124, 137, 146, 156, 191, 200, 201]}, "(0, 0, ζ)": {"ζ = 0": [0, 0, 0, 24, 24, 111, 112, 112, 162, 201, 212, 212], "ζ = 3/8*": [8, 8, 22, 25, 25, 110, 112, 112, 162, 203, 212, 212], "ζ = 3/4*": [15, 15, 27, 27, 43, 105, 112, 112, 163, 207, 212, 212], "ζ = 9/8*": [18, 18, 30, 30, 60, 97, 112, 112, 164, 211, 211, 212], "ζ = 3/2": [19, 19, 31, 31, 70, 92, 112, 112, 164, 211, 211, 213]}}, "density_of_states": {"bin_width_cm-1": 20, "percent_of_modes": [4, 16, 11, 3, 6, 9, 16, 7, 3, 11, 14]}, "mean_frequency_cm-1": 114, "mean_frequency_by_element_cm-1": {"Hg": 63, "Ga": 157, "Sb": 126, "Te": 112}, "debye_temperature_of_the_mean_frequency_K": 220, "widest_gap_cm-1": 22, "branch_groups": [{"branches": 9, "range_cm-1": [0, 164], "kinetic_energy_percent": {"Hg": 33, "Te": 31, "Sb": 24, "Ga": 12}}, {"branches": 3, "range_cm-1": [186, 213], "kinetic_energy_percent": {"Ga": 65, "Sb": 27}}], "zero_point_energy_meV_per_atom": 21.3, "vibrational_free_energy_meV_per_atom": {"50 K": 19, "100 K": 10, "200 K": -20, "298 K": -63, "600 K": -236, "1000 K": -527}, "vibrational_entropy_J_per_K_mol_atoms": {"50 K": 10.6, "100 K": 21.6, "200 K": 36.5, "298 K": 46.0, "600 K": 63.2, "1000 K": 75.8}, "isochoric_heat_capacity_J_per_K_mol_atoms": {"50 K": 12.2, "100 K": 19.3, "200 K": 23.2, "298 K": 24.1, "600 K": 24.7, "1000 K": 24.9}, "isochoric_specific_heat_at_298_K_J_per_g_K": 0.186, "mean_on_site_force_constant_N_per_m": {"Hg": 73, "Ga": 118, "Sb": 141, "Te": 110}, "rms_displacement_along_one_axis_at_298_K_Å": {"Hg": 0.189, "Ga": 0.126, "Sb": 0.121, "Te": 0.145}, "rms_displacement_along_one_axis_at_0_K_Å": {"Hg": 0.047, "Ga": 0.047, "Sb": 0.041, "Te": 0.043}, "rms_displacement_by_axis_at_298_K_Å": {"Hg": {"c": 0.153, "perpendicular to c": 0.204}, "Ga": {"c": 0.132, "perpendicular to c": 0.124}, "Sb": {"c": 0.134, "perpendicular to c": 0.114}, "Te": {"c": 0.119, "perpendicular to c": 0.157}}}, "ground_state": {"method": "r²SCAN+rVV10", "program": "dft", "energy_above_hull_meV_per_atom": 29, "magnetic_order": "none"}, "notes_on_the_results": {"notes": ["For the interpolation, each force constant is shared among its pair's periodic images, with weights that fall as the seventh power of their distance, and the shares are then adjusted to meet Born and Huang's conditions of rotational invariance and zero stress. That leaves the modes at the superlattice's own wavevectors as they were calculated.", "The zone's boundary is listed only where a wave doubles the cell. The softest mode there has 76% of its kinetic energy on Hg and 24% on Te, and moves the atoms mostly perpendicular to c. Hg moves furthest.", "It's calculated as a metal, without LO–TO splitting, so if the real crystal has a gap, the top of each band of modes may be too low.", "The dispersion's lines are in the reciprocal axes of the conventional cell, and run from Γ up to the wave that doubles the primitive cell. A point with * is interpolated, which is least sure for the lowest branches, and can make a real mode imaginary, or an imaginary one real. On a superlattice under 10 Å across, a low mode with * can be off by half or more, as one was in our test of HfVGe.", "The remaining notes are on the crystal's structure and ground state.", "The ground state's bands, in r²SCAN+rVV10, touch or overlap only slightly, and that functional can close a real gap."]}, "run_times": {"this_property": ["r²SCAN+rVV10 single point (4 atoms, 1,568 k-points): 49 s on 4 vCPUs (AMD EPYC).", "r²SCAN+rVV10 single point, 49 runs: from 27 s (4 atoms, 1,568 k-points) to 3.4 min (8 atoms, 1,936 k-points) on 16 vCPUs, summing to 72 min.", "phonopy, phonon spectrum and thermal properties from given force constants (4 atoms): 1 s on 4 vCPUs (AMD EPYC).", "phonopy, phonon spectrum and thermal properties from given force constants (4 atoms): 1 s on 1 vCPU (Intel Xeon).", "phonopy, phonon density of states from given force constants (4 atoms): 1 s on 1 vCPU (Intel Xeon).", "phonopy, phonon dispersion from given force constants (4 atoms): 1 s on 1 vCPU (Intel Xeon).", "Together these used 19 vCPU-hours."]}}